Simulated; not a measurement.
{"property": "migration barrier of a dopant or an impurity", "host": "HfO2", "host_structure": "monoclinic", "guest": "Ti", "defect": "interstitial Ti", "charge": 4, "unpaired_electrons": 0, "choice_of_charge": "A rough first look in r²SCAN tried the charges +4, +3 and +2. This one was taken as the lowest of those over part of the gap. It needn't be the stable one at a given Fermi level.", "definition": "The highest point of the lowest path that was found on which the guest can travel without end in at least one direction, counted from the defect's lowest form (a form is a relaxed local minimum), at a fixed charge and spin. As for diffusion in equilibrium, the path needn't pass through that form, though a guest that starts there has to get out of it first. The guest may take a host atom's site while that atom stays beside it (within 3.3 Å for the lowest form, unless the path has a lower one, and about 4.7 Å on the way, or 0.3 Å more in the larger cell). It leaves out the energy to form the defect, and any trapping at others.", "method": "Plane-wave PAW DFT in our DFT code, on the host's r²SCAN lattice, with the supercell fixed and all atoms free. Forms were relaxed from many starts and joined by climbing-image elastic bands, in r²SCAN at 420 eV, in 96 sites with one mean-value k-point. The search then went on from its low forms and hops in 240 sites with the Γ point. In all it took 152 relaxations and 103 bands in r²SCAN. r²SCAN's barrier is from single points on the deciding structures, at 520 eV with one mean-value k-point. HSE06's adds to each of those the change from r²SCAN to HSE06 in the 96-site cell, where both relaxed the forms and the bands. HSE06 had no search of its own. The barrier has no spin polarisation. Single points at 420 eV, with the searches' k-points, then tested the lowest form and the highest saddle against r²SCAN's triplet and, if that lay under 2.5 eV above, against a start with opposite spins. Warnings about magnetism can come from those. A charged cell has a uniform background, and no correction, which would nearly cancel in a barrier. There is no zero-point, thermal, spin–orbit or added dispersion term.", "known_errors": "Against measured barriers of interstitials, r²SCAN missed 13 in covalent semiconductors, mostly silicon, by 0.11 eV on average (at worst 0.75 too low); 5 of H, Li and He in TiO₂, SnO₂ and In₂O₃ by 0.42 eV on average (at worst 1.15 too low); and 10 loosely measured ones, most in nitrides, by 0.43 eV on average (at worst 1.15 too low). HSE06 did about as well. None was of a halogen or in HfO₂, ZrO₂ or Al₂O₃, and a measured barrier can include trapping or be along a harder direction. The search can miss a lower form or path. A second one, with other random starts and twice the effort, moved 3 of 97 barriers by over 0.1 eV. VASP, on the same structures, came within 0.02 eV of 18 r²SCAN barriers of closed-shell defects in hosts with a gap, on average, and 0.11 at worst.", "migration_barrier_eV": {"r2SCAN": 2.39, "HSE06": 2.32}, "r2SCAN_barrier_is_for_travel": "along [1 0 1]", "directions": {"about": "These are r²SCAN's as relaxed, and those by extent count from form A. Directions and planes are in the conventional cell, and stand for their equivalents, which together may span more dimensions than one path does. All but the lowest had a lighter search, and so are upper bounds.", "r2SCAN_barriers_by_extent_of_travel_eV": {"along [1 0 1]": 2.4, "in all three dimensions": 2.65}}, "path": {"about": "Structures and energies here are r²SCAN's as relaxed, before the final single points, and energies count from form A. A letter stands for all of a form's copies by symmetry, and a hop may be taken either way. Up to five of the lowest forms are listed, with those on the path. Other atoms than those named may lie well off their sites.", "forms": {"A": {"r2SCAN_energy_eV": 0.0, "is": "Ti between the sites. Nearest to the guest are 5 O at 1.83 to 1.96 Å."}, "B": {"r2SCAN_energy_eV": 0.69, "is": "Ti 0.8 Å from a site of Hf, with a displaced Hf atom 2.7 Å from it. Nearest to the guest are 4 O at 1.75 to 2.01 Å."}, "C": {"r2SCAN_energy_eV": 1.52, "is": "Ti 0.3 Å from a site of Hf, with a displaced Hf atom 2.9 Å from it. Nearest to the guest are 5 O at 1.79 to 2.12 Å."}, "D": {"r2SCAN_energy_eV": 1.56, "is": "Ti on a site of Hf, with a displaced Hf atom 3.2 Å from it. Nearest to the guest are 5 O at 1.82 to 2.15 Å."}, "E": {"r2SCAN_energy_eV": 1.57, "is": "Ti 0.4 Å from a site of Hf, with a displaced Hf atom 2.9 Å from it. Nearest to the guest are 4 O at 1.86 to 2.05 Å and 3 O at 2.26 to 2.33 Å."}, "F": {"r2SCAN_energy_eV": 1.92, "is": "Ti between the sites. Nearest to the guest are 5 O at 1.77 to 2.08 Å."}}, "hops": [{"hop": 1, "between": ["B", "A"], "largest_moves": "Ti by 2.9 Å and Hf by 1.9 Å", "r2SCAN_energies_along_it_eV": [0.69, 1.03, 1.4, 1.91, 2.19, 2.4, 1.65, 0.61, 0.14, 0.0], "is_the_highest": true}, {"hop": 2, "between": ["B", "F"], "largest_moves": "Ti by 2.3 Å", "r2SCAN_energies_along_it_eV": [0.69, 0.88, 1.6, 2.22, 2.16, 2.07, 1.92]}, {"hop": 3, "between": ["A", "F"], "largest_moves": "Hf by 1.5 Å and Ti by 1.4 Å", "r2SCAN_energies_along_it_eV": [0.0, 0.19, 0.64, 1.61, 2.29, 2.07, 1.92]}, {"hop": 4, "between": ["A", "A"], "largest_moves": "Ti by 0.9 Å", "r2SCAN_energies_along_it_eV": [0.0, 0.11, 0.28, 0.2, 0.06, 0.0]}], "a_sequence_of_hops_that_repeats": [1, 2, 3, 4], "at_the_highest_saddle": "Nearest to the guest are 5 O at 1.76 to 2.12 Å."}, "r2SCAN_as_relaxed_by_sites_in_the_supercell_eV": {"96": 2.49, "240": 2.4, "96, for the larger cell's form and saddle": 2.45}, "structures": {"about": "The cells are the host's r²SCAN ones. The atoms are those within 4.5 Å of the guest, in Å from it, as r²SCAN relaxed them. The saddle needn't lie beside the lowest form.", "space_group": "P2_1/c (14)", "conventional_cell_ang": [[5.114, 0.0, 0.0], [0.0, 5.182, 0.0], [-0.871, 0.0, 5.223]], "supercell_ang": [[-3.373, 10.363, -10.446], [3.373, 10.363, 10.446], [14.471, 0.0, 5.223]], "lowest_form": ["Ti 0.00 0.00 0.00", "O -0.92 -1.41 0.72", "O 1.66 -0.82 -0.21", "O -0.33 1.01 1.56", "O -0.47 -0.53 -1.75", "O 0.11 1.76 -0.86", "Hf 1.62 0.61 -1.98", "Hf -2.37 0.05 1.57", "O 2.49 1.55 -0.08", "O 1.47 -1.10 2.35", "Hf 0.89 -2.68 1.04", "O -2.67 1.46 0.02", "Hf 0.95 2.76 0.97", "Hf -1.72 -2.24 -1.23", "O 0.07 -3.17 -0.89", "O -3.22 -1.03 -0.18", "Hf 3.12 0.10 1.45", "O 1.92 1.60 2.57", "O -1.36 -0.60 3.29", "Hf 0.41 0.44 3.61", "Hf -1.63 3.06 -1.21", "O -2.24 1.57 -2.59", "O 0.57 1.19 -3.55", "O -0.84 3.65 0.69", "O 2.39 -1.04 -2.87", "Hf -1.22 0.07 -3.83", "O -2.71 -1.10 -2.82", "Hf -3.85 0.46 -1.63", "O 2.41 -3.61 -0.01", "Hf 3.58 -2.15 -1.25", "O -0.35 -4.05 1.70", "O -3.17 1.59 2.65", "O 4.13 -1.46 0.65", "O 3.03 1.71 -2.76"], "highest_saddle": ["Ti 0.00 0.00 0.00", "O 0.85 -1.14 -1.04", "O 1.22 1.30 0.14", "O -0.98 0.98 -1.35", "O -1.40 1.01 1.09", "O 0.35 -1.54 1.41", "O -2.01 -1.44 0.83", "Hf -0.54 2.76 -0.20", "Hf -0.57 -2.78 -0.26", "Hf -0.98 -0.44 2.65", "Hf 2.79 -0.05 -0.70", "Hf -2.83 -0.12 -0.68", "O -1.70 -1.68 -1.69", "O 0.77 0.73 2.77", "O 1.79 0.79 -2.34", "O 3.15 -1.49 0.74", "Hf 2.03 2.16 2.04", "O 0.32 3.27 1.63", "Hf 0.65 -0.16 -3.64", "O 3.58 1.04 0.97", "O 1.23 -3.66 0.06", "Hf 2.01 -2.99 1.92", "O -3.80 1.48 0.10", "O 0.76 4.04 -0.97", "O 1.22 -2.04 -3.55", "O -3.40 0.63 -2.52", "Hf -3.14 2.12 2.00", "O -2.05 3.71 0.77", "O 3.56 -1.56 -1.89", "O -2.02 1.08 3.67", "O -1.60 3.57 -1.86", "O -0.77 1.12 -4.24", "O -0.10 -1.20 4.30"]}, "warnings_in_any_run_including_those_set_aside": {"cutoff_below_recommended": "The cutoff of 420 eV is below the recommended 500 eV.", "changed_orbitals": "An atom's p, d or f electrons moved to other orbitals or atoms between two SCF runs.", "changed_spin": "The magnetic moment of an atom or the cell changed by 0.2 Bohr magnetons between two SCF runs.", "neb_end_point": "The first end point is at least 1.676 eV higher than another geometry on the same side of the energy maximum, so the barrier from this end point is underestimated."}, "run_times": ["a first look at one charge, with several r²SCAN relaxations side by side, in our DFT code (97 atoms): 1,066 s on 16 vCPUs (AMD EPYC).", "a stretch of the search, which is many r²SCAN relaxations and elastic bands, in our DFT code, 6 runs (97 to 241 atoms): 174 to 6,654 s each on 16 vCPUs (AMD EPYC).", "r²SCAN single point, in our DFT code, 2 runs (97 atoms): 31 to 37 s each on 16 vCPUs (AMD EPYC).", "r²SCAN single point, at the higher cutoff and on the finer mesh, in our DFT code, 4 runs (241 atoms): 118 to 198 s each on 16 vCPUs (AMD EPYC).", "relaxations in r²SCAN and then in HSE06, in our DFT code (97 atoms): 268 s on 16 vCPUs (Intel Xeon).", "elastic bands in r²SCAN and then in HSE06, with their ends' relaxations, in our DFT code, 3 runs (97 atoms): 706 to 1,131 s each on 16 vCPUs (AMD EPYC).", "HSE06 single point, in our DFT code (97 atoms): 103 s on 16 vCPUs (AMD EPYC).", "r²SCAN single points that test a closed shell against spin-polarised states, in our DFT code, 3 runs (97 to 241 atoms): 107 to 308 s each on 16 vCPUs (AMD EPYC)."]}